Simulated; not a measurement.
{"formula": "Li2CeMnCl8", "space_group": "P2/m", "property": "effective masses", "method": {"name": "r²SCAN+U+rVV10 without spin–orbit coupling or phonons, as the bare bands' conductivity masses, averaged over each edge's carriers at 300 K", "program": "The DFT code and BoltzTraP2 26.3.1"}, "notes": ["The layers lie in the ab plane.", "A carrier's mass is the harmonic mean over directions.", "The distance to the next band is the least at one k-point, among the states within 0.1 eV of the edge.", "A density-of-states mass is that of one band with both spins which would hold as many carriers.", "The moments are held in their order, which a real crystal may have lost at 300 K. Another order, even of nearly the same energy, can halve or double a heavy mass.", "Values are capped at 50 mₑ. A heavier mass is only rough, and the interpolation's noise can make it far too light.", "These masses can depend strongly on the U, and with the same U two codes differed by a quarter in one of our tests. Real carriers in such a crystal may hop as small polarons, which are left out.", "Coordinates of k are in the reciprocal axes of the conventional cell.", "The remaining notes are on the crystal's structure and ground state.", "In our tests on five chlorides and bromides, the gap in r²SCAN with a U was up to 1.5 eV too narrow.", "r²SCAN+U+rVV10 can choose the wrong magnetic order, or give one to a crystal that really has none."], "caution": "Some of these results are doubtful; see the notes after them.", "structure": {"cell": {"a": 6.404, "b": 7.679, "c": 6.127, "beta": 108.66}, "sites": [["Li", "2i", 0, 0.2837, 0], ["Ce", "1d", 0.5, 0, 0], ["Mn", "1e", 0.5, 0.5, 0], ["Cl", "2m", 0.232, 0, 0.2392], ["Cl", "2n", 0.2531, 0.5, 0.2267], ["Cl", "4o", 0.2557, 0.2545, 0.7502]], "relaxed_in": "r²SCAN+U+rVV10 (U = 1.7 eV on Mn)", "starting_structure": "a calculated one from the Alexandria database"}, "values": {"electron_mass_mₑ": "over 50", "electron_masses_by_direction_mₑ": {"along b": "over 50", "at 12° from [10−1]": "over 50", "at 14° from [101]": "over 50"}, "electron_mass_within_layers_mₑ": "over 50", "electron_density_of_states_mass_mₑ": 27, "effective_density_of_conduction_states_at_300_K_per_cm3": 3.6e+21, "conduction_bottom_at": "zone-boundary point k = (0, 0, 0.5)", "distance_to_the_next_conduction_band_of_its_spin_eV": 0.08, "distance_to_the_conduction_bottom_of_the_other_spin_eV": 0.05, "hole_mass_mₑ": 6.8, "hole_masses_by_direction_mₑ": {"along b": 3.3, "at 3° from the normal to the bc plane": 9.2, "at 3° from c": 32}, "hole_mass_within_layers_mₑ": 5.0, "hole_density_of_states_mass_mₑ": 5.9, "effective_density_of_valence_states_at_300_K_per_cm3": 3.6e+20, "valence_top_at": "near k = (0.05, 0.5, 0.3)", "distance_to_the_next_valence_band_of_its_spin_eV": 0.6, "distance_to_the_valence_top_of_the_other_spin_eV": 0.79}, "ground_state": {"method": "r²SCAN+U+rVV10", "program": "dft", "energy_above_hull_meV_per_atom": 42, "magnetic_order": "ferromagnetic", "kind_of_order_is_decided_in_this_method": false}, "notes_on_the_results": {"notes": ["The conduction band comes within 0.02 eV of its bottom at the zone-boundary point k = (0, 0.5, 0.5) too.", "Electrons, whose edge lies at the zone-boundary point k = (0, 0, 0.5): 1700 mₑ along b, 2900 at 12° from [10−1] and 4100 at 14° from [101], with a harmonic mean of 2500. Within the layers the mass runs from 1700 mₑ along b to 3000 along a, with a harmonic mean of 2100. Their band comes within 0.02 eV of that edge at the zone-boundary point k = (0, 0.5, 0.5), where the gap counts as direct. Their density-of-states mass, that of one band with both spins which would hold as many carriers as all their valleys do, is 27.3 mₑ. At the edge's own wavevector, the next band of its spin lies 0.11 eV higher. Among the states within 0.1 eV of the edge, that vertical distance falls to about 0.08 eV. The other spin's edge lies about 0.05 eV higher.", "The valence band comes within 0.02 eV of its top at the zone-boundary point k = (0, 0.5, 0.5) too.", "HSE06 puts the valence top at zone-boundary point k = (0, 0.5, 0.5), so the holes' masses may differ from these.", "The gap of these bands, 0.42 eV, is well under HSE06's, 1.52, so their edges may be other states than the real ones, or have other shapes.", "The real crystal may be a metal, without these band edges.", "The conduction band may be cerium's 4f, which r²SCAN misplaces.", "The remaining notes are on the crystal's structure and ground state.", "The magnetic order is undecided, since the lowest states are too close to rank with confidence."], "on_the_method": {"known_error": "We have no test on magnets or on bands as narrow as its electrons' and holes', whose masses depend strongly on the functional and the U, and whose real carriers often hop as small polarons."}}, "run_times": {"this_property": ["r²SCAN+U+rVV10 single point with band energies, 5 runs (12 atoms, 144 k-points, spin-polarised): from 32 s (bands at 1 k-point) to 77 s (bands at 282 k-points) on 16 vCPUs, summing to 4.8 min.", "BoltzTraP2, band interpolation and Boltzmann transport (12 atoms, 14 bands, 305 irreducible k-points): 4 s on 4 vCPUs (AMD EPYC).", "Together these used 77 vCPU-minutes."]}}